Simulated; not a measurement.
{"title": "Pd dissolved in Ta₂C", "series": ["Guests in Ta₂C, between the sites", "Guests in Ta₂C, on the C site", "Guests in Ta₂C, on the Ta site", "Pd in conducting carbides, between the sites", "Pd in conducting carbides, on a metal's site", "Pd in conducting carbides, on a non-metal's site"], "method": "Plane-wave PAW DFT in our DFT code, in a neutral periodic cell of the ideal crystal, of fixed size, at 0 K, with no zero-point energy or spin–orbit coupling. The learned potentials PET-MAD-S 1.6 and PET-OMat-S 1.0 proposed starting structures, and give none of the values. r²SCAN relaxed them with quicker settings: a 2×2×2 k-mesh, a smearing of 0.2 eV, coarser grids, larger cores for a host's late metals, and plane waves that fade out around 390 eV. r²SCAN's energies are single points at those structures, on a 6×6×6 mesh (interpolated from a coarser one) with that cutoff at 390 eV and a search for lower electronic and magnetic states, and are extrapolated from a smearing of 0.1 eV to none. PBEsol, RPBE and optB86b-vdW gave single points on the coarse mesh, with spin only where r²SCAN has moments and with those structures stretched to each one's own lattice, and take r²SCAN's correction for the mesh. Tantalum has 13 valence electrons.", "definitions": "A solution energy is that of putting one guest atom in the crystal, and is positive where that costs energy. The guest comes from face-centred cubic Pd. A removed host atom goes to a reservoir at either of two limits. Each is where the host meets that pure element (body-centred cubic Ta; diamond) or, if that comes first, where the other element's vacancies cost nothing. Each method has its own limits, which are named as in r²SCAN. These are outer bounds, which ignore antisites, the host's other compounds and any that the guest would form. A relaxation volume is by how much the defect would swell the crystal at a fixed shape (which the bulk modulus also assumes), from the cell's pressure. The strain energy is roughly what that swelling would take off the solution energy, and hasn't been taken off. A route's highest saddle includes the making of any vacancy, and so is its activation energy in equilibrium, along its easiest direction. Routes and sites that aren't listed aren't compared, and may be lower.", "known_errors": "These solution energies haven't been checked against measurements. Interstitials' barriers in compounds haven't been checked against measurements. In compounds, activation energies were on average 51% off the measured ones, and 9 of 10 were too high. That misses our mark for the values. In tests, a final mesh 1.6 times as dense moved 9 solution energies by 0.03 eV on average (0.9% of their size, and 0.06 eV at most). Cells of twice the size moved 15 solution energies by 0.05 eV on average (1.4% of their size, and 0.19 eV at most). VASP in our DFT code's place moved 9 solution energies by 0.01 eV on average (0.3% of their size, and 0.03 eV at most).", "doubts": ["Some of these results are doubtful; see the notes after them."], "host": {"name": "Ta₂C", "structure": "anti-CdI₂ type", "space_group": "P-3m1 (164)", "r²SCAN lattice constants, Å": [3.11, 3.11, 4.942], "r²SCAN bulk modulus, GPa": 270, "supercell": "108 sites, at least 11.85 Å from their images", "formation energy, eV per atom": {"r²SCAN": -0.73, "PBEsol": -0.67, "RPBE": -0.66, "optB86b-vdW": -0.66}, "r²SCAN mean Bader charges, e": {"Ta": 1.0, "C": -2.01}, "r²SCAN chemical potentials, in eV from the pure elements'": {"Ta-rich": {"Ta": 0.0, "C": -2.19}, "C-rich": {"Ta": -1.1, "C": 0.0}}}, "sites": {"on the Ta site": {"solution energy, eV": {"against pure Ta": {"r²SCAN": 2.74, "PBEsol": 2.5, "RPBE": 2.53, "optB86b-vdW": 2.5}, "Ta-rich": {"r²SCAN": 2.74, "PBEsol": 2.5, "RPBE": 2.53, "optB86b-vdW": 2.5}, "C-rich": {"r²SCAN": 1.65, "PBEsol": 1.5, "RPBE": 1.54, "optB86b-vdW": 1.5}}, "agreement": "r²SCAN, PBEsol, RPBE and optB86b-vdW put its value against pure Ta from 2.50 to 2.74 eV, a spread of 9% of r²SCAN's value.", "in r²SCAN": {"guest's nearest atoms' distances, Å": {"C": [2.32, 2.32, 2.32], "Ta": [2.93, 2.93, 2.93]}, "guest's moment, μB": 0.0, "relaxation volume, Å³": -1.5, "those distances in the perfect crystal, Å": {"C": [2.19, 2.19, 2.19]}, "guest's distance from the site, Å": 0.12, "largest move of a host atom, Å": 0.06, "strain energy of the fixed cell, eV": 0.0, "atoms around the guest (x y z from it, Å)": "C -1.60 -0.92 1.41; C 1.60 -0.92 1.41; C 0.00 1.85 1.41; Ta 0.00 -1.78 -2.32; Ta -1.55 0.89 -2.32; Ta 1.55 0.89 -2.32; Ta -1.55 -2.66 0.13; Ta 1.55 -2.66 0.13; Ta -3.08 -0.02 0.13; Ta 3.08 -0.02 0.13; Ta 1.52 2.67 0.13; Ta -1.52 2.67 0.13; Ta 0.00 -1.76 2.61; Ta -1.53 0.88 2.60; Ta 1.53 0.88 2.61"}}, "on the C site": {"solution energy, eV": {"against pure C": {"r²SCAN": 7.13, "PBEsol": 6.76, "RPBE": 6.68, "optB86b-vdW": 6.76}, "Ta-rich": {"r²SCAN": 4.94, "PBEsol": 4.76, "RPBE": 4.69, "optB86b-vdW": 4.77}, "C-rich": {"r²SCAN": 7.13, "PBEsol": 6.76, "RPBE": 6.68, "optB86b-vdW": 6.76}}, "agreement": "r²SCAN, PBEsol, RPBE and optB86b-vdW put its value against pure C from 6.68 to 7.13 eV, a spread of 6% of r²SCAN's value.", "in r²SCAN": {"guest's nearest atoms' distances, Å": {"Ta": [2.32, 2.32, 2.32]}, "guest's Bader charge, e": -1.52, "guest's Bader volume, Å³": 18.9, "guest's moment, μB": 0.0, "relaxation volume, Å³": 16.6, "those distances in the perfect crystal, Å": {"Ta": [2.19, 2.19, 2.19, 2.19, 2.19, 2.19]}, "guest's distance from the site, Å": 1.24, "largest move of a host atom, Å": 0.53, "strain energy of the fixed cell, eV": 0.16, "atoms around the guest (x y z from it, Å)": "Ta 0.00 2.31 0.10; Ta -2.00 -1.16 0.10; Ta 2.00 -1.16 0.10; Ta 0.00 -1.78 2.45; Ta -1.55 0.89 2.45; Ta 1.55 0.89 2.45; Ta 0.00 -1.80 -2.44; Ta -1.56 0.90 -2.44; Ta 1.56 0.90 -2.44; C -1.59 -2.75 -1.25; C -1.59 2.75 -1.25; C -3.18 0.00 -1.25; C 1.59 -2.75 -1.25; C 1.59 2.75 -1.25; C 3.18 0.00 -1.25"}}, "added, as an interstitial": {"solution energy, eV": {"r²SCAN": 5.88, "PBEsol": 5.39, "RPBE": 5.54, "optB86b-vdW": 5.44}, "agreement": "r²SCAN, PBEsol, RPBE and optB86b-vdW put it from 5.39 to 5.88 eV, a spread of 8% of r²SCAN's value.", "in r²SCAN": {"form": "The guest lies off the sites, 1.33 Å from the nearest. Empty or shared site: C (1.3 Å from the guest). An atom of C (3.7 Å from the guest) lies off the sites, 2.14 Å from an atom of Ta.", "guest's nearest atoms' distances, Å": {"Ta": [2.31, 2.31, 2.31, 2.96, 2.96, 2.96]}, "guest's Bader charge, e": -1.56, "guest's Bader volume, Å³": 18.8, "guest's moment, μB": 0.0, "relaxation volume, Å³": 19.8, "atoms around the guest (x y z from it, Å)": "Ta 2.00 -1.15 0.01; Ta -2.00 -1.16 0.01; Ta 0.00 2.31 0.01; Ta 0.00 -1.79 2.36; Ta -1.55 0.89 2.36; Ta 1.55 0.89 2.36; Ta -1.56 0.90 -2.49; Ta 0.00 -1.80 -2.49; Ta 1.56 0.90 -2.49; C 1.60 -2.76 -1.32; C -3.19 0.00 -1.32; C -1.60 -2.76 -1.32; C 3.19 0.00 -1.32; C -1.59 2.77 -1.32; C 1.60 2.77 -1.32", "strain energy of the fixed cell, eV": 0.22}}}, "compared": {"Ta-rich": {"lowest of these sites": {"r²SCAN": "Ta site", "PBEsol": "Ta site", "RPBE": "Ta site", "optB86b-vdW": "Ta site"}, "each route's highest saddle over the guest on its lowest site, eV": {"as an interstitial": {"r²SCAN": 6.51, "PBEsol": 6.6, "RPBE": 6.34, "optB86b-vdW": 6.51}, "by Ta vacancies": {"r²SCAN": 7.82, "PBEsol": 7.64, "RPBE": 7.31, "optB86b-vdW": 7.5}}, "lowest of these routes": {"r²SCAN": "as an interstitial", "PBEsol": "as an interstitial", "RPBE": "as an interstitial", "optB86b-vdW": "as an interstitial"}}, "C-rich": {"lowest of these sites": {"r²SCAN": "Ta site", "PBEsol": "Ta site", "RPBE": "Ta site", "optB86b-vdW": "Ta site"}, "each route's highest saddle over the guest on its lowest site, eV": {"as an interstitial": {"r²SCAN": 7.61, "PBEsol": 7.6, "RPBE": 7.33, "optB86b-vdW": 7.5}, "by Ta vacancies": {"r²SCAN": 6.73, "PBEsol": 6.64, "RPBE": 6.32, "optB86b-vdW": 6.5}}, "lowest of these routes": {"r²SCAN": "by Ta vacancies", "PBEsol": "by Ta vacancies", "RPBE": "by Ta vacancies", "optB86b-vdW": "by Ta vacancies"}}}, "notes_on_the_results": {"doubts": ["The route by Ta vacancies has doubts, which its own record lists."]}, "run_times": ["r²SCAN relaxation of the perfect supercell, in our DFT code (108 atoms): 64 s on 16 vCPUs (AMD EPYC).", "r²SCAN single points at the full cutoff, on the fine mesh with a search for lower electronic states, and on the coarse mesh, in our DFT code (108 atoms): 641 s on 16 vCPUs (AMD EPYC).", "single points in PBEsol, RPBE, optB86b-vdW, in our DFT code (108 atoms): 114 s on 8 vCPUs (AMD EPYC).", "relaxations of a reference crystal or molecule in each functional, in our DFT code, 8 runs (1 to 8 atoms): 4 to 23 s each on 8 vCPUs (AMD EPYC, Intel Xeon).", "a search for single sites' forms with the learned potential PET-OMat-S 1.0, which only proposes structures, 2 runs (108 atoms): 61 to 106 s each on 4 vCPUs (AMD EPYC).", "r²SCAN relaxations of one site, in our DFT code, 2 runs (108 atoms): 91 to 415 s each on 8 vCPUs (AMD EPYC 9755).", "r²SCAN single points at the full cutoff, on the fine mesh with a search for lower electronic states, and on the coarse mesh, in our DFT code, 6 runs (108 to 109 atoms): 28 to 41 s each on one H100.", "single points in PBEsol, RPBE, optB86b-vdW, in our DFT code, 3 runs (108 to 109 atoms): 12 to 23 s each on one H100.", "a search for forms and paths with the learned potential PET-OMat-S 1.0, which only proposes structures, 2 runs (109 atoms): 572 to 1,115 s each on 8 vCPUs (AMD EPYC, Intel Xeon).", "a stretch of the search for the lowest path, which is many r²SCAN relaxations and elastic bands, in our DFT code, 2 runs (109 atoms): 299 to 441 s each on one H100.", "a search for forms and paths with the learned potential PET-MAD-S 1.6, which only proposes structures (109 atoms): 2,299 s on 8 vCPUs (Intel Xeon)."]}